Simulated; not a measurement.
{"material": "amorphous Zn₈₀Ge₂₀ oxide", "nominal_atomic_percent": {"Ge": 9.09, "O": 54.55, "Zn": 36.36}, "how_its_cells_were_made": "The learned potential PET-MAD-S 1.6 cooled 6 melts of about 99 atoms (starting temperature 2900 to 3500 K) at 64 to 76 K/ps, with its pressure corrected to DFT's, to 45% of their starting temperature, and then to 300 K in a few ps. VASP, in r²SCAN+rVV10 without spin, then relaxed each glass's atoms and volume at 0 K. Springs kept the hot anions from pairing. So fast a quench leaves more disorder than a real glass has, and the composition may really crystallise or unmix.", "cell": "Number 5 of 6. One cell's values scatter about the glass's.", "atoms_in_the_cell": {"Ge": 9, "O": 54, "Zn": 36}, "structure": {"method": "A learned potential's quench, last relaxed in r²SCAN+rVV10 by our DFT code.", "cubic_cell_side_angstrom": 10.658, "positions_angstrom": {"Ge": [[3.27, 4.68, 4.98], [4.32, 1.62, 8.13], [4.66, 1.94, 5.24], [6.7, 7.19, 6.54], [0.71, 9.55, 8.87], [9.83, 6.22, 2.29], [6.97, 10.35, 6.18], [0.56, 2.27, 5.11], [8.53, 10.14, 9.03]], "O": [[2.79, 8.38, 5.62], [4.8, 3.72, 5.25], [5.6, 2.82, 8.15], [7.6, 3.98, 10.51], [0.25, 5.18, 1.37], [4.7, 4.78, 10.34], [9.64, 9.02, 7.96], [7.62, 10.09, 4.58], [4.92, 8.5, 3.16], [6.34, 6.87, 0.6], [7.94, 1.0, 9.95], [2.97, 2.21, 9.15], [6.2, 1.31, 5.89], [9.39, 7.83, 1.73], [9.68, 1.39, 5.46], [10.43, 9.17, 4.83], [2.07, 9.89, 9.94], [10.55, 5.97, 6.65], [8.08, 0.28, 7.4], [1.6, 5.11, 9.2], [4.4, 9.46, 0.49], [8.5, 3.75, 7.85], [9.43, 6.09, 9.7], [1.58, 0.91, 4.58], [7.31, 9.05, 9.6], [9.88, 0.37, 2.17], [2.89, 5.43, 6.48], [7.69, 3.98, 5.22], [0.04, 2.57, 9.97], [6.57, 6.33, 8.06], [8.31, 6.95, 5.96], [4.96, 0.11, 8.67], [2.27, 3.41, 4.29], [0.86, 2.99, 6.71], [7.11, 9.92, 1.51], [2.04, 0.91, 1.46], [3.42, 5.87, 3.68], [1.69, 8.94, 2.73], [1.19, 7.83, 8.56], [0.91, 0.13, 7.62], [2.73, 3.57, 1.32], [5.62, 6.47, 5.36], [6.1, 8.89, 6.62], [3.03, 6.76, 1.11], [5.69, 4.38, 2.55], [3.83, 7.44, 8.8], [4.53, 1.4, 3.59], [10.12, 10.24, 10.02], [5.3, 1.77, 0.57], [3.57, 1.49, 6.52], [8.38, 5.33, 2.7], [7.69, 2.04, 2.73], [10.52, 3.18, 3.7], [0.26, 6.49, 3.65]], "Zn": [[8.95, 4.96, 6.31], [3.84, 9.31, 9.25], [7.78, 8.22, 0.65], [1.72, 9.62, 4.7], [10.61, 4.64, 10.18], [7.87, 5.27, 9.01], [2.97, 4.09, 9.96], [10.18, 7.34, 5.29], [5.32, 6.47, 9.55], [4.79, 7.8, 1.4], [1.22, 3.91, 2.5], [10.39, 9.24, 2.73], [2.28, 6.86, 9.97], [4.22, 7.64, 4.65], [8.2, 0.84, 1.23], [5.96, 10.54, 10.59], [8.78, 2.68, 9.47], [2.61, 9.67, 1.23], [7.13, 2.87, 6.83], [6.38, 9.58, 3.2], [5.89, 3.23, 10.05], [5.83, 2.41, 2.35], [2.62, 1.6, 3.13], [7.01, 5.17, 1.28], [3.4, 1.79, 0.49], [8.63, 3.55, 3.53], [1.06, 1.92, 8.35], [10.07, 10.35, 6.36], [0.28, 1.02, 0.62], [6.27, 4.97, 4.32], [10.01, 7.08, 8.21], [2.01, 7.02, 2.8], [4.03, 5.04, 1.68], [1.25, 4.78, 7.3], [8.87, 0.81, 3.83], [2.76, 7.36, 7.18]]}}, "density": {"method": "The volume that VASP's r²SCAN+rVV10 gave after the learned potential's quench.", "known_error": "It was 4% from the measured density (root mean square) in 45 oxide glasses and dense films.", "g_per_cm3": 5.31}, "thermal_conductivity": {"method": "Calculated by the harmonic theory of Allen and Feldman, in r²SCAN+rVV10 without spin, by our plane-wave PAW DFT code. That relaxed the cell's atoms again at its volume, to 0.003 eV/Å, and found its force constants by perturbation theory, at 500 eV and Γ. They were interpolated to 4×4×4 wavevectors, with the long-ranged forces of the Born charges. A mode's diffusivity sums its couplings to the others by the heat flux, and we gave that sum's delta function a Gaussian's standard deviation of 0.98 meV, which is four spacings of the lower half of the modes. The modes have Bose–Einstein statistics, and the structure is frozen at every temperature. Anharmonicity, the long free paths of sound waves, any electrons' heat and a film's interfaces are left out.", "known_error": "It usually reads low, and it failed its check on films. For about 55 bulk oxide glasses at room temperature, it gave a median 0.8 of the measured value, and 0.65 to 1.1 for eight in ten. About a quarter of those were measured as diffusivities, which we multiplied by our own heat capacities. For 19 oxide and nitride films the median was 0.8 too, but that range was 0.5 to 1.6, and it predicted the changes between one laboratory's films no better than assuming none. In–Zn and In–Ga–Zn oxides read 0.45 to 0.75, and no oxide of Hf or Zr could be checked. Other temperatures are nearly unchecked, and the cold values can be much lower still, as Si₃N₄'s was at 100 K.", "at_300_k_w_per_m_k": 0.732, "along_x_y_and_z_at_300_k_w_per_m_k": [0.73, 0.71, 0.758], "by_temperature_w_per_m_k": {"100 K": 0.463, "150 K": 0.577, "200 K": 0.65, "250 K": 0.699, "300 K": 0.732, "400 K": 0.773, "500 K": 0.795, "600 K": 0.808}}, "dielectric_response": {"method": "Perturbation theory in r²SCAN+rVV10 by our DFT code, on a shifted 2×2×2 mesh, with the ions' part from the harmonic modes at Γ. One soft mode can dominate that part in a cell.", "known_error": "These weren't themselves checked against measurements. In 356 oxide cells both constants were a median 2% above those of a method in VASP, whose static constant erred by about 25% against measured oxides. That one was 1.6 to 1.8 times too high for five of nine films with much La or Zr, and only 0.4 to 0.6 of the four highest measured constants, those of Nb₂O₅, SrTa₂O₆, LaLuO₃ and a bismuth borate.", "electronic_dielectric_constant": 3.9, "static_dielectric_constant": 10.5, "mean_born_charges_e": {"Ge": 3.41, "O": -1.97, "Zn": 2.1}}, "run_times": ["r²SCAN+rVV10 relaxation, perturbation theory with a field and Allen–Feldman sums in our DFT code (99 atoms): 450 s on 16 vCPUs (AMD EPYC)."]}